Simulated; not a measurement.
{"formula": "NbO2", "space_group": "P2_1/c", "property": "electronic permittivity and Born charges", "method": {"name": "HSE06 perturbation theory, with the ions held, on the structure from r²SCAN, in its magnetic order", "program": "dft", "known_error": "In our tests of HSE06 on 15 magnetic insulators, beside four in which it gave no value or didn't finish, the electronic permittivity was typically 6% from the measured one, and no crystal's mean error was much over 10%, except in two compounds of Eu, whose values were 20 and 51% too high, but no tested crystal had a moment on a 4d or 5d metal."}, "notes": ["HSE06, or a U, can also open a gap in a crystal that is really a metal, and an insulator's response then doesn't apply to it.", "The indices and the reflectance, at normal incidence, hold well below the gap and above the vibrations, and the polarisability is by Clausius and Mossotti's relation. A single permittivity is a mean over directions, and the single index and the reflectance follow from the mean electronic permittivity. The principal indices are listed lowest first, and the birefringence is their spread.", "Tensors have x along a and y in the plane of a and b, and a Born tensor is that of the atom at its site's listed position, with a row for each direction of the field. An element's sites are numbered in the structure's order.", "The structure's stability wasn't tested in HSE06.", "The remaining notes are on the crystal's structure and ground state.", "Without a U, r²SCAN can turn an insulating oxide or halide with moments into a metal.", "r²SCAN can give a metal moments that are too large, or that the real one lacks, and can choose the wrong order."], "caution": "Some of these results are doubtful; see the notes after them.", "structure": {"cell": {"a": 5.025, "b": 4.988, "c": 5.328, "beta": 102.84}, "sites": [["Nb", "4e", 0.2156, 0.0543, 0.2933], ["O", "4e", 0.0677, 0.7477, 0.0201], ["O", "4e", 0.4397, 0.1816, 0.6401]], "relaxed_in": "r²SCAN", "starting_structure": "a calculated one from the Alexandria database"}, "values": {"electronic_permittivity": 12.0, "refractive_index": 3.46, "principal_refractive_indices": [2.91, 3.604, 3.809], "birefringence": 0.899, "reflectance_below_the_gap": 0.304, "electronic_polarisability_Å3_per_formula_unit": 6.1, "electronic_permittivity_tensor": [[14.4, 0, -0.67], [0, 13.0, 0], [-0.67, 0, 8.54]], "born_charges_e": [{"site": "Nb", "mean": 4.88, "tensor": [[4.88, -1.07, -0.1], [-1.31, 4.79, -0.35], [0.02, -0.38, 4.96]]}, {"site": "O1", "mean": -2.12, "tensor": [[-0.82, -0.17, 0.21], [-0.14, -3.01, -0.57], [0.24, -0.46, -2.53]]}, {"site": "O2", "mean": -2.75, "tensor": [[-4.06, 2.16, -0.12], [0.94, -1.78, -0.95], [-0.26, -0.67, -2.43]]}]}, "measured": ["Measured on NbO2 (low-temperature tetragonal, I41/a): electronic permittivity 7.4 (along c, 298 K, IR reflectance oscillator fit).", "Measured on NbO2 (low-temperature phase (distorted rutile), I41/a): electronic permittivity 7.2 (in the basal plane, 298 K, IR reflectance oscillator fit)."], "ground_state": {"method": "r²SCAN", "program": "dft", "energy_above_hull_meV_per_atom": 53, "magnetic_order": "antiferromagnetic"}, "notes_on_the_results": {"notes": ["The crystal has no gap in r²SCAN, and a separate run found one of 0.76 eV in HSE06.", "Where the gap without exact exchange is narrow or closed, as it is here, HSE06's electronic permittivity can be far off.", "The remaining notes are on the crystal's structure and ground state.", "The crystal lies 53 meV per atom above another structure of this formula, one from the Materials Project in space group I4_1/a."]}, "run_times": {"this_property": ["HSE06 single point (12 atoms, 72 k-points, spin-polarised): 44 s on 16 vCPUs (AMD EPYC).", "HSE06 DFPT permittivity and Born charges with their ground state (12 atoms, 72 k-points, 800-point k-mesh for the field's response in a reduced basis, 3×3×3 k-mesh for the exact exchange in that response, spin-polarised): 43 min on 32 vCPUs (AMD EPYC).", "Together these used 23 vCPU-hours."]}}